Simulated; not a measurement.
{"formula": "Ba8As5F", "space_group": "I-4", "property": "refractive index and optical absorption", "method": {"name": "r²SCAN+rVV10 by independent particles, moved to HSE06's gap, without excitons, local fields, phonons or spin–orbit coupling", "program": "dft", "known_error": "In our tests on 54 crystals with direct gaps over 1.2 eV, it missed the refractive index measured below the gap by 3% on average, while Abbe numbers were about a quarter too high, and absorption near the edge was often only half the measured."}, "notes": ["The onsets share the error of HSE06's gap. In our tests on 150 semiconductors to which it gave 1 to 4 eV, HSE06 missed the measured gap by 0.3 eV on average, and was up to about 1 eV too narrow in ionic ones.", "The remaining notes are on the crystal's structure and ground state.", "The gap in r²SCAN+rVV10 is typically 20 to 30% too narrow, by our tests."], "caution": "Some of these results are doubtful; see the notes after them.", "structure": {"cell": {"a": 9.773, "c": 9.941}, "sites": [["Ba", "8g", 0.0672, 0.1889, 0.3039], ["Ba", "8g", 0.0714, 0.3142, 0.9306], ["As", "2a", 0, 0, 0], ["As", "8g", 0.1263, 0.2475, 0.621], ["F", "2c", 0, 0.5, 0.25]], "relaxed_in": "r²SCAN+rVV10", "starting_structure": "a calculated one from the Alexandria database"}, "values": {"refractive_index_at_long_wavelengths": 2.84, "electronic_permittivity": 8.09, "refractive_index_at_589_nm": 3.61, "refractive_index_at_589_nm_by_polarisation": {"across c": 3.61, "along c": 3.63}, "birefringence_at_long_wavelengths": 0.137, "birefringence_at_589_nm": 0.019, "abbe_number": null, "onset_of_direct_absorption_at_1_per_μm_eV": 1.58, "onset_above_band_gap_eV": 0.1, "onset_of_direct_absorption_at_10_per_μm_eV": 2.23, "direct_absorption_at_589_nm_per_μm": 7.5, "efficiency_of_an_ideal_solar_cell_0.5_μm_thick_by_direct_absorption_percent": 28.7}, "ground_state": {"method": "r²SCAN+rVV10", "program": "dft", "energy_above_hull_meV_per_atom": 36, "magnetic_order": "none"}, "notes_on_the_results": {"notes": ["Every transition is moved up by 0.33 eV, which makes the least direct gap 1.49 eV, as in HSE06. That is also its band gap, to within 0.02 eV.", "The transition across r²SCAN+rVV10's least direct gap, at Γ, is weak: its Kane energy 2|p|²/m is 0.08 eV, as a mean over polarisations (0.12 across c and 0.00 along c). That is summed over the 2 transitions within about 0.03 eV of the lowest. The first transition at that point whose mean Kane energy is 1 eV or more lies 0.07 eV higher.", "Some polarisation reaches 1 per μm at 1.53 eV, and at 1.75 eV all of them do, a spread of 0.22 eV. By axis, it is first reached at 1.75 eV across c and 1.53 eV along c.", "Up to 8 eV, the mean ε₂, smoothed, has peaks of 10 at 2.5 eV and 9.3 at 4.9 eV.", "Light of 589 nm lies above the direct gap, so the index there is the real part of a complex one, which we haven't tested and which can change fast with the wavelength. The mean index doesn't rise from 656 nm to 486, where it is 3.46 and 3.23, so it has no Abbe number.", "Sunlight (AM1.5G) offers 29.7 mA/cm² above the band gap of 1.48 eV, of which a film 500 nm thick on a mirror, with no reflection at its front, absorbs 26.4. With only the radiative loss of a perfect absorber with that gap, a film's efficiency would be 28.7%.", "Spin–orbit coupling, which is left out, narrows the band gap by 0.06 eV, and may move the onsets by as much."]}, "run_times": {"this_property": ["HSE06 single point with band energies (14 atoms, 32 k-points, bands at 1 k-point): 70 s on 16 vCPUs (AMD EPYC).", "r²SCAN+rVV10 single point with independent-particle optics, 2 runs (14 atoms, 32 k-points): 53 s (1 k-point for the optics, 64 empty bands) and 18 min (122 empty bands) on 4 vCPUs (AMD EPYC).", "Together these used 96 vCPU-minutes."]}}